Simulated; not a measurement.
{"formula": "Cs4Re6S13", "space_group": "C2/c", "property": "effective masses", "method": {"name": "r²SCAN+rVV10 without spin–orbit coupling or phonons, as the bare bands' conductivity masses, averaged over each edge's carriers at 300 K", "program": "The DFT code and BoltzTraP2 26.3.1"}, "notes": ["A carrier's mass is the harmonic mean over directions.", "The distance to the next band is the least at one k-point, among the states within 0.1 eV of the edge.", "Spin–orbit coupling on its heavy atoms can change the masses markedly.", "Coordinates of k are in the reciprocal axes of the conventional cell.", "The remaining notes are on the crystal's structure and ground state.", "The gap in r²SCAN+rVV10 is typically 20 to 30% too narrow, by our tests."], "caution": "Some of these results are doubtful; see the notes after them.", "values": {"electron_mass_mₑ": 3.4, "electron_masses_by_direction_mₑ": {"along b": 2.1, "at 3° from a": 3.5, "at 3° from the normal to the ab plane": 7.4}, "electron_density_of_states_mass_mₑ": 4.9, "effective_density_of_conduction_states_at_300_K_per_cm3": 2.7e+20, "conduction_bottom_at": "zone-boundary point k = (0, 1, 0)", "distance_to_the_next_conduction_band_eV": 0.0, "hole_mass_mₑ": 1.9, "hole_masses_by_direction_mₑ": {"at 3° from the normal to the ab plane": 1.0, "at 3° from a": 2.0, "along b": 20}, "hole_density_of_states_mass_mₑ": 2.6, "effective_density_of_valence_states_at_300_K_per_cm3": 1e+20, "valence_top_at": "zone-boundary point k = (0, 1, 0)", "distance_to_the_next_valence_band_eV": 0.07}, "structure": {"cell": {"a": 9.989, "b": 17.112, "c": 13.626, "beta": 100.75}, "sites": [["Cs", "8f", 0.2033, 0.0194, 0.2769], ["Cs", "8f", 0.2184, 0.3781, 0.419], ["Re", "8f", 0.1326, 0.2153, 0.079], ["Re", "8f", 0.1415, 0.2048, 0.89], ["Re", "8f", 0.1511, 0.3422, 0.9773], ["S", "4e", 0, 0.8609, 0.25], ["S", "8f", 0.0077, 0.464, 0.937], ["S", "8f", 0.0418, 0.1799, 0.3268], ["S", "8f", 0.0482, 0.2614, 0.5518], ["S", "8f", 0.1319, 0.0899, 0.9946], ["S", "8f", 0.1481, 0.3431, 0.1535], ["S", "8f", 0.1659, 0.3235, 0.8043]], "relaxed_in": "r²SCAN+rVV10", "starting_structure": "a measured one from the Crystallography Open Database"}, "ground_state": {"method": "r²SCAN+rVV10", "program": "dft", "energy_above_hull_meV_per_atom": 0, "magnetic_order": "none"}, "notes_on_the_results": {"on_the_method": {"known_error": "We have no test on bands as narrow as its electrons', whose masses depend strongly on the functional, and whose real carriers often hop as small polarons, while in our tests the holes' masses of nine semiconductors were 13% off HSE06's."}}, "run_times": {"this_property": ["r²SCAN+rVV10 single point with band energies, 6 runs (46 atoms, 12 k-points): from 19 s (bands at 17 k-points) to 3.3 min (bands at 261 k-points) on 16 vCPUs (AMD EPYC), summing to 12 min.", "BoltzTraP2, band interpolation and Boltzmann transport (46 atoms, 12 bands, 398 irreducible k-points): 10 s on 4 vCPUs (AMD EPYC).", "Together these used 3.1 vCPU-hours."]}}